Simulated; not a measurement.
{"formula": "RbSrSb", "space_group": "Pnma", "property": "refractive index and optical absorption", "method": {"name": "r²SCAN+rVV10 by independent particles, moved to HSE06's gap, without excitons, local fields, phonons or spin–orbit coupling", "program": "dft", "known_error": "In our tests on 54 crystals with direct gaps over 1.2 eV, it missed the refractive index measured below the gap by 3% on average, while Abbe numbers were about a quarter too high, and absorption near the edge was often only half the measured."}, "notes": ["If p, d or f levels of Sb form a band edge, spin–orbit coupling mixes them, which can brighten a weak or forbidden transition, though not one that parity forbids, and can shrink the spread between polarisations.", "The onsets share the error of HSE06's gap. In our tests on 150 semiconductors to which it gave 1 to 4 eV, HSE06 missed the measured gap by 0.3 eV on average, and was up to about 1 eV too narrow in ionic ones.", "The remaining notes are on the crystal's structure and ground state.", "The gap in r²SCAN+rVV10 is typically 20 to 30% too narrow, by our tests."], "caution": "Some of these results are doubtful; see the notes after them.", "structure": {"cell": {"a": 9.311, "b": 5.525, "c": 9.633}, "sites": [["Rb", "4c", 0.0108, 0.25, 0.173], ["Sr", "4c", 0.1494, 0.25, 0.5815], ["Sb", "4c", 0.292, 0.25, 0.8975]], "relaxed_in": "r²SCAN+rVV10", "starting_structure": "a calculated one from the Open Quantum Materials Database"}, "values": {"refractive_index_at_long_wavelengths": 2.52, "electronic_permittivity": 6.33, "refractive_index_at_589_nm": 3.06, "refractive_index_at_589_nm_by_polarisation": {"along a": 3.15, "along b": 3.01, "along c": 3.02}, "birefringence_at_long_wavelengths": 0.028, "birefringence_at_589_nm": 0.139, "abbe_number": null, "onset_of_direct_absorption_at_1_per_μm_eV": 2.2, "onset_above_band_gap_eV": 0.19, "onset_of_direct_absorption_at_10_per_μm_eV": 2.61, "direct_absorption_at_589_nm_per_μm": 0.21, "efficiency_of_an_ideal_solar_cell_0.5_μm_thick_by_direct_absorption_percent": 17.3}, "ground_state": {"method": "r²SCAN+rVV10", "program": "dft", "energy_above_hull_meV_per_atom": 0, "magnetic_order": "none"}, "notes_on_the_results": {"notes": ["Every transition is moved up by 0.15 eV, which makes the least direct gap 2.01 eV, as in HSE06. That is also its band gap.", "The transition across r²SCAN+rVV10's least direct gap, at Γ, is forbidden or nearly so: its Kane energy 2|p|²/m is under 0.01 eV. The first transition at that point whose mean Kane energy is 1 eV or more lies 0.10 eV higher.", "Some polarisation reaches 1 per μm at 2.12 eV, and at 2.36 eV all of them do, a spread of 0.24 eV. By axis, it is first reached at 2.12 eV along a, 2.25 eV along b and 2.36 eV along c.", "Up to 9 eV, the mean ε₂, smoothed by 0.1 eV, has a peak of 12 at 3.2 eV.", "Light of 589 nm lies above the direct gap, so the index there is the real part of a complex one, which we haven't tested and which can change fast with the wavelength. The mean index rises by 0.7449 from 656 to 486 nm, for an Abbe number of 2.8, which doesn't count, since the crystal absorbs at or near those wavelengths.", "Sunlight (AM1.5G) offers 14.3 mA/cm² above the band gap of 2.01 eV, of which a film 500 nm thick on a mirror, with no reflection at its front, absorbs 11.0. With only the radiative loss of a perfect absorber with that gap, a film's efficiency would be 17.3%.", "Spin–orbit coupling, which is left out, narrows the least direct gap by 0.09 eV, and may move the onsets by as much.", "The remaining notes are on the crystal's structure and ground state.", "Learned potentials relaxed some other structures of this formula and put them higher, and DFT didn't calculate them, so one may still be lower."]}, "run_times": {"this_property": ["HSE06 single point with band energies (12 atoms, 24 k-points, bands at 5 k-points): 23 s on 16 vCPUs (Intel Xeon).", "r²SCAN+rVV10 single point with independent-particle optics (12 atoms, 45 k-points, 171 bands, k·p interpolation between the k-points): 1.8 min on 4 vCPUs (Intel Xeon).", "r²SCAN+rVV10 single point with independent-particle optics (12 atoms, 45 k-points, 1 k-point for the optics, 47 empty bands): 48 s on 4 vCPUs (Intel Xeon).", "Together these used 16 vCPU-minutes."]}}